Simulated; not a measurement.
{"formula": "K2SrZnBi2", "space_group": "Pmc2_1", "property": "Bader charges", "method": {"name": "r²SCAN+rVV10, with Bader's analysis of the density", "program": "our DFT code", "known_error": "In our tests on over 100 crystals, our DFT code's and VASP's mean charges of an element differed by 0.01 e in the median, and by about 0.3 e at most, in perchlorates, where our DFT code's match a calculation with all the electrons."}, "notes": ["Sites are numbered by element in the order of the structure's list, and are given only where an element's atoms differ by 0.05 e or more.", "A Bader charge is not an oxidation state: in a salt it's usually smaller, and in an alloy it also counts how the atoms share the space.", "Our own script averages the atoms' charges, and gives any maximum of the density on a bond between two like atoms of a non-metal or metalloid to those atoms.", "Electrons between the atoms, as in an electride, count as an atom's unless the density has a maximum there.", "The values leave out spin–orbit coupling."], "caution": "The crystal's structure or ground state is in some doubt; see the notes after the results.", "values": {"mean_charges_e": {"K": 0.71, "Sr": 1.38, "Zn": 0.09, "Bi": -1.44}, "charges_of_unlike_sites_e": {"Bi1": -1.4, "Bi2": -1.48}, "mean_basin_volumes_Å3": {"K": 24.0, "Sr": 21.5, "Zn": 22.8, "Bi": 54.0}}, "structure": {"cell": {"a": 4.947, "b": 9.784, "c": 8.274}, "sites": [["K", "2a", 0, 0.156, 0], ["K", "2b", 0.5, 0.0794, 0.3199], ["Sr", "2a", 0, 0.4628, 0.3291], ["Zn", "2b", 0.5, 0.333, 0.6836], ["Bi", "2a", 0, 0.1966, 0.5954], ["Bi", "2b", 0.5, 0.3894, 0.049]], "relaxed_in": "r²SCAN+rVV10", "starting_structure": "a calculated one, made by putting other elements into a structure from the Materials Project or the Crystallography Open Database and relaxing it with the learned potential PET-OMat"}, "ground_state": {"method": "r²SCAN+rVV10", "program": "our DFT code", "energy_above_hull_meV_per_atom": 8, "magnetic_order": "none"}, "notes_on_the_results": {"notes": ["The remaining notes are on the crystal's structure and ground state.", "The ground state's bands, in r²SCAN+rVV10, touch or overlap only slightly, and that functional can close a real gap."]}, "run_times": {"this_property": ["Our DFT code, r²SCAN+rVV10 single point with Bader charges (12 atoms, 250 k-points): 13 s on 16 vCPUs (AMD EPYC)."]}}